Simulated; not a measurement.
{"formula": "Li2CeThTe4", "space_group": "P2/m", "property": "plasma frequency and Fermi velocity", "method": {"name": "r²SCAN+rVV10", "program": "The DFT code and BoltzTraP2 26.3.1", "known_error": "In our tests on 28 metals, its plasma frequencies missed the measured ones by 13% in the median and were mostly too high, most of all in the magnets Fe and FeSn, at 1.7 and 2.6 times the measured."}, "notes": ["BoltzTraP2 interpolated the bands from 920 irreducible k-points. The sums over the Fermi surface are at 300 K, without spin–orbit coupling. The plasma frequency is Drude's, unscreened. All electrons are taken to have one mean free path λ, which isn't calculated. Correlations that make electrons heavier are left out.", "These are the figures of the magnetic order that is given, and can change much with that order.", "Where Ce's 4f states lie at the Fermi level, their correlation can make the real velocity and plasma frequency far lower.", "The remaining notes are on the crystal's structure and ground state.", "r²SCAN leaves the 4f electron of trivalent Ce at the Fermi level, which can make an insulator a metal. A partly filled 4f shell has several states in r²SCAN, and a calculation can end in one that is up to 0.1 eV per atom above the lowest.", "r²SCAN+rVV10 can give a metal moments that are too large, or that the real one lacks, and can choose the wrong order."], "caution": "The crystal's structure or ground state is in some doubt; see the notes after the results.", "values": {"plasma_frequency_eV": 1.87, "rms_fermi_velocity_1e5_m_per_s": 2.73, "resistivity_times_mean_free_path_1e-16_ohm_m2": 40.4, "lowest_plasma_frequency_eV": 1.39, "highest_plasma_frequency_eV": 2.21, "resistivity_times_mean_free_path_along_best_axis_1e-16_ohm_m2": 30.4, "resistivity_times_mean_free_path_along_worst_axis_1e-16_ohm_m2": 71.5}, "structure": {"cell": {"a": 7.559, "b": 4.389, "c": 7.646, "beta": 109.47}, "sites": [["Li", "1a", 0, 0, 0], ["Li", "1f", 0, 0.5, 0.5], ["Ce", "1e", 0.5, 0.5, 0], ["Th", "1g", 0.5, 0, 0.5], ["Te", "2m", 0.233, 0, 0.7398], ["Te", "2n", 0.2326, 0.5, 0.2476]], "relaxed_in": "r²SCAN+rVV10", "starting_structure": "a calculated one from the Alexandria database"}, "ground_state": {"method": "r²SCAN+rVV10", "program": "dft", "energy_above_hull_meV_per_atom": 55, "magnetic_order": "antiferromagnetic", "kind_of_order_is_decided_in_this_method": false}, "notes_on_the_results": {"notes": ["The plasma frequency is 2.21 eV along b, 1.92 at 9° from the normal to the ab plane and 1.39 at 9° from a, with a root mean square of 1.87. On their own k-mesh, these sums have 0.54 states per eV and atom at the Fermi level.", "The resistivity times λ is 30.4 × 10⁻¹⁶ Ω m² along b, 36.6 at 9° from c and 71.5 at 9° from the normal to the bc plane, with a harmonic mean of 40.4.", "The remaining notes are on the crystal's structure and ground state.", "The magnetic order is undecided, since the states that were compared may fill their orbitals differently."]}, "run_times": {"this_property": ["r²SCAN+rVV10 single point with band energies, 8 runs (16 atoms, 210 k-points, spin-polarised): from 3.3 min (bands at 50 k-points) to 21 min (bands at 320 k-points) on 16 vCPUs (Intel Xeon), summing to 68 min.", "BoltzTraP2, band interpolation and Boltzmann transport, 4 runs (16 atoms, 14 bands): from 3 s (131 irreducible k-points) to 6 s (920 irreducible k-points) on 4 vCPUs, summing to 16 s.", "Together these used 18 vCPU-hours."]}}